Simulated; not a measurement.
{"formula": "TiCo", "space_group": "Pm-3m", "property": "relaxed structure and ground state", "method": {"name": "MS2", "program": "VASP 6.6.1", "in_general": "The crystal is relaxed with density functional theory in VASP, a plane-wave PAW code, using MS2, a meta-GGA functional, with spin. DFT starts from a learned potential's guess (PET-MAD or PET-OMat) where that lies near the starting structure, and from the starting structure too where the guess goes far. A few collinear magnetic orders are tried wherever a moment survives, and the relaxation keeps the starting symmetry unless such an order lowers it. All this is at 0 K, for perfectly ordered crystals, without zero-point energy, spin–orbit coupling, a Hubbard U or long-range dispersion forces. VASP gives the energies, forces and stresses, and our own optimiser moves the atoms and the cell, with the stress corrected for the finite cutoff. In our tests, runs on one structure settled in states up to 0.17 eV per atom apart, and volumes were up to 8% too small.", "caveats": ["In our tests on magnetic metals, MS2's runs in VASP on one structure settled in states up to 0.17 eV per atom apart."]}, "structure": {"cell": {"a": 2.984}, "sites": [["Ti", "1a", 0, 0, 0], ["Co", "1b", 0.5, 0.5, 0.5]], "relaxed_in": "MS2", "starting_structure": "a calculated one from the Materials Project", "before_relaxation": {"space_group": "Pm-3m", "cell": {"a": 2.986}, "sites": [["Ti", "1a", 0, 0, 0], ["Co", "1b", 0.5, 0.5, 0.5]]}}, "values": {"volume_Å3_per_atom": 13.29, "density_g_per_cm3": 6.67, "formation_energy_eV_per_atom": -0.483, "band_gap_eV": 0.0, "magnetic_order": "ferromagnetic", "net_spin_moment_μB_per_formula_unit": 0.91, "largest_atomic_spin_moment_μB": 1.27}, "notes_on_the_results": {"notes": ["Relaxed TiCo: space group Pm-3m, 2 atoms in the primitive cell, 13.29 Å³ per atom, 6.67 g/cm³", "Neighbours: Ti has 8 Co at 2.58 Å and 6 Ti at 2.98 Å. Co has 8 Ti at 2.58 Å and 6 Co at 2.98 Å.", "Formation energy: −0.483 eV per atom, from hcp Ti (space group P6_3/mmc) and ferromagnetic fcc Co (space group Fm-3m, not its usual form).", "Magnetism: ferromagnetic, with a net moment of 0.91 μB per formula unit (μ₀M = 0.401 T). The moments within atomic spheres, whose radii are about 0.4 of each atom's shortest bond and so grow with it, are Ti −0.19, Co 1.27 μB.", "This is the lowest state found from seven collinear starts. On the structure relaxed from parallel spins, rougher runs with fewer k-points give the states these energies in meV per Co, by the share of Co–Co pairs that are opposed: parallel, 0; 1/6 at 2.98 Å, +38; 1/3 at 2.98 Å, +70; 2/3 at 2.98 Å, +104; all at 2.98 Å, +145. With each relaxed and with the full k-points, the best other state of short period lies 66 meV per Co higher. An order that turns over less often, as with two layers up and two down, or unevenly, as with one spin in four, lies closer to parallel spins, at +36 meV per Co with the full k-points, but isn't counted as the best other state. The list leaves out further states, from +126 up.", "Band gap (MS2): none, so it is a metal. The density of states at the Fermi level, averaged over about 0.1 eV, is 0.59 per eV per atom. Its spin polarisation is 62%, in favour of the majority spin."]}, "run_times": {"this_calculation": ["VASP, MS2 single point, 9 runs (light settings): from 45 s (2 atoms, 1,458 k-points) to 30 min (8 atoms, 512 k-points, spin-polarised) on 4 vCPUs, summing to 83 min.", "VASP, MS2 single point (8 atoms, 484 k-points, spin-polarised): 14 min on 16 vCPUs (Intel Xeon).", "The learned potential PET-OMat, finite-difference Hessian to precondition DFT's relaxation, 6 runs: from 8 s to 10 s (both of those: 2 atoms) on 4 vCPUs (AMD EPYC), summing to 50 s.", "VASP, MS2 relaxation (2 atoms, 2,048 k-points, spin-polarised, 3 steps): 4.0 min on 4 vCPUs (AMD EPYC).", "VASP, MS2 relaxation, 5 runs (spin-polarised): from 3.9 min (2 atoms, 4,394 k-points, 3 steps) to 30 min (8 atoms, 484 k-points, 4 steps) on 16 vCPUs, summing to 74 min.", "VASP, MS2 single point with band energies (2 atoms, 4,394 k-points, bands at 146 k-points, spin-polarised): 7.5 min on 4 vCPUs (AMD EPYC).", "Together these used 30 vCPU-hours."]}}